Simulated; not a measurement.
{"formula": "BaSrIr2Si2", "space_group": "P4mm", "property": "electric field gradients and quadrupole couplings", "method": {"name": "r²SCAN+rVV10", "program": "dft", "known_error": "These runs use's own PAW data, which differ from the ground state's."}, "notes": ["The gradients are for atoms at rest. Vzz is the tensor's principal value of largest size. A coupling is the size of eQVzz/h, for the isotope's tabulated quadrupole moment Q (Stone, IAEA, INDC(NDS)-0833, 2021). A site's number counts its element's sites in the structure's order.", "Spin–orbit coupling is left out, which can move the gradients at and beside Ir. In our tests it moved some heavy elements' by next to nothing, and Bi's in Bi₂Se₃ by over half."], "caution": "Some of these results are doubtful; see the notes after them.", "structure": {"cell": {"a": 4.096, "c": 9.261}, "sites": [["Ba", "1a", 0, 0, 0], ["Sr", "1b", 0.5, 0.5, 0.3987], ["Ir", "2c", 0.5, 0, 0.6852], ["Si", "1a", 0, 0, 0.5532], ["Si", "1b", 0.5, 0.5, 0.817]], "relaxed_in": "r²SCAN+rVV10", "starting_structure": "a calculated one from the Open Quantum Materials Database"}, "values": {"sites": {"Ba": {"Vzz_1e21_V_per_m2": -10.2, "asymmetry": 0.0, "isotope": "137Ba", "quadrupole_coupling_size_MHz": 58.4, "highest_NQR_line_MHz": 29.2}, "Sr": {"Vzz_1e21_V_per_m2": -4.1, "asymmetry": 0.0, "isotope": "87Sr", "quadrupole_coupling_size_MHz": 30.2, "highest_NQR_line_MHz": 5.04}, "Ir": {"Vzz_1e21_V_per_m2": 10.8, "asymmetry": 0.12, "Vzz_axis": "along c", "isotope": "191Ir", "quadrupole_coupling_size_MHz": 213, "highest_NQR_line_MHz": 107}, "Si1": {"Vzz_1e21_V_per_m2": 0.2, "asymmetry": 0.0}, "Si2": {"Vzz_1e21_V_per_m2": -0.08, "asymmetry": 0.0}}}, "ground_state": {"method": "r²SCAN+rVV10", "program": "dft", "energy_above_hull_meV_per_atom": 0, "magnetic_order": "none"}, "notes_on_the_results": {"notes": ["By Löwdin's projections in the DFT code, Ir's d orbitals hold 8.10 electrons, and dxy + dx²−y² − (dxz + dyz)/2 − dz² is −0.21, with z along the axis of Vzz. These counts move charge from anions to cations, so they compare only between sites with like neighbours, and to about 0.03 electron. A positive imbalance makes Vzz more positive, but uneven p orbitals, which aren't counted, often outweigh it.", "The gradient at Ir is less sure than the known error says.", "At Ba, Sr, Si1 and Si2, a coarser mesh of k-points may change the gradient by up to a quarter, or by 0.04 × 10²¹ V/m² where it is small."]}, "run_times": {"this_property": ["r²SCAN+rVV10 single point with electric field gradients (6 atoms, 2,400 k-points): 33 s on 4 vCPUs (Intel Xeon).", "r²SCAN+rVV10 single point with electric field gradients on a coarser k-mesh as a check (6 atoms, 1,210 k-points): 55 s on 4 vCPUs (Intel Xeon).", "r²SCAN+rVV10 single point (6 atoms, 576 k-points): 26 s on 4 vCPUs (AMD EPYC).", "Together these used 7.6 vCPU-minutes."]}}